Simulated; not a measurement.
{"formula": "Be2Si2As3P", "space_group": "C2", "property": "self-trapping of a carrier as a small polaron", "of": {"carrier": "hole"}, "method": {"name": "r²SCAN supercell at one k-point, searched from several distortions in PBEsol, with the carrier's self-interaction avoided by taking its energy from an orbital of the distorted, neutral cell and its forces from a run with a twentieth of it", "program": "VASP 6.6.1, with our DFT code for the permittivities", "known_error": "In 34 cases in oxides and halides, of which only three were free holes, it agreed with measurement on whether a carrier traps itself."}, "notes": ["A starting distortion around a single atom was calculated for As and P, and for no other element.", "Only a few of the crystal's bonds and sites were distorted, so a trap elsewhere isn't ruled out.", "The remaining notes are on the crystal's structure and ground state.", "The gap in r²SCAN is typically 20 to 30% too narrow, by our tests."], "structure": {"cell": {"a": 11.766, "b": 5.283, "c": 5.275, "beta": 116.52}, "sites": [["Be", "4c", 0.1219, 0, 0.8638], ["Si", "4c", 0.1232, 0.5138, 0.379], ["As", "2a", 0, 0.2419, 0], ["As", "4c", 0.25, 0.2577, 0.7682], ["P", "2b", 0, 0.7697, 0.5]], "relaxed_in": "r²SCAN", "starting_structure": "a calculated one from the Open Quantum Materials Database"}, "values": {"trapping_energy_eV": 0.0}, "ground_state": {"method": "r²SCAN", "program": "our DFT code", "energy_above_hull_meV_per_atom": 4, "magnetic_order": "none"}, "notes_on_the_results": {"notes": ["The supercell has 48 atoms, and its images lie 9.9 Å apart. In that cell, at one mean-value k-point, away from Γ, VASP relaxed three starting distortions with PBEsol, in which none bound the hole, and then the likeliest of them with r²SCAN. In r²SCAN, at that k-point, the undistorted cell's highest filled orbital is 68% on As, 12% on P, 11% on Be and 9% on Si, counting only what lies within spheres about the atoms.", "No self-trapped hole was found. From the likeliest starting structure it spread too far to count as localised in both functionals, even when the forces that it exerts on the atoms were artificially increased. So the trapping energy is given as 0. A large polaron, wider than the cell, isn't ruled out."]}, "run_times": {"this_property": ["Our DFT code, r²SCAN single point (8 atoms, 60 k-points): 9 s on 4 vCPUs (AMD EPYC).", "Our DFT code, r²SCAN DFPT Γ-point phonons, permittivity and Born charges with their ground state (8 atoms, 147 k-points, 9×9×9 k-mesh for the density and further k-points of its own for the field's response): 96 s on 16 vCPUs (AMD EPYC)."]}}